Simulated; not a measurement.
{"formula": "BiCrF5", "space_group": "C2/c", "property": "effective masses", "method": {"name": "r²SCAN+U without spin–orbit coupling or phonons, as the bare bands' conductivity masses, averaged over each edge's carriers at 300 K", "program": "The DFT code and BoltzTraP2 26.3.1"}, "notes": ["A carrier's mass is the harmonic mean over directions.", "The distance to the next band is the least at one k-point, among the states within 0.1 eV of the edge.", "The masses are averaged over magnetic domains.", "Spin–orbit coupling on its heavy atoms can change the masses markedly.", "The moments are held in their order, which a real crystal may have lost at 300 K. Another order, even of nearly the same energy, can halve or double a heavy mass.", "These masses can depend strongly on the U, and with the same U two codes differed by a quarter in one of our tests. Real carriers in such a crystal may hop as small polarons, which are left out.", "The remaining notes are on the crystal's structure and ground state.", "In our tests on five chlorides and bromides, the gap in r²SCAN with a U was up to 1.5 eV too narrow. We have tested no fluoride, whose gap may be several eV too narrow.", "With spin–orbit coupling a gap in r²SCAN+U is usually too narrow, so it needn't be nearer the real one than the gap without.", "r²SCAN+U can choose the wrong magnetic order, or give one to a crystal that really has none."], "caution": "Some of these results are doubtful; see the notes after them.", "structure": {"cell": {"a": 9.121, "b": 7.379, "c": 7.493, "beta": 113.82}, "sites": [["Bi", "4e", 0, 0.4485, 0.25], ["Cr", "4a", 0, 0, 0], ["F", "4e", 0, 0.0986, 0.25], ["F", "8f", 0.0011, 0.3264, 0.945], ["F", "8f", 0.2351, 0.0117, 0.6198]], "relaxed_in": "r²SCAN+U (U = 1 eV on Cr)", "starting_structure": "a calculated one from the Alexandria database"}, "values": {"electron_mass_mₑ": 2.0, "electron_masses_by_direction_mₑ": {"normal to the bc plane": 0.87, "along c": 4.3, "along b": 7.3}, "electron_density_of_states_mass_mₑ": 3.6, "effective_density_of_conduction_states_at_300_K_per_cm3": 1.7e+20, "distance_to_the_next_conduction_band_of_its_spin_eV": 0.08, "hole_mass_mₑ": 12, "hole_masses_by_direction_mₑ": {"along b": 6.5, "at 6° from the normal to the bc plane": 19, "at 6° from c": 27}, "hole_density_of_states_mass_mₑ": 11, "effective_density_of_valence_states_at_300_K_per_cm3": 8.9e+20, "distance_to_the_next_valence_band_of_its_spin_eV": 0.0}, "ground_state": {"method": "r²SCAN+U", "program": "dft", "energy_above_hull_meV_per_atom": 136, "magnetic_order": "antiferromagnetic"}, "notes_on_the_results": {"notes": ["The magnetic cell is twice as large as the crystal's primitive cell. That folds the bands, so the next band can be the same one, brought from another wavevector.", "The interpolation failed our checks on a uniform k-mesh of 140 points, so these masses are from one of 378, with any finer points near the band edges."], "on_the_method": {"known_error": "We have no test on magnets or on bands as narrow as its holes', whose masses depend strongly on the functional and the U, and whose real carriers often hop as small polarons."}}, "run_times": {"this_property": ["r²SCAN+U single point with band energies, 10 runs (28 atoms, 96 k-points, spin-polarised): from 80 s (bands at 71 k-points) to 4.1 min (bands at 778 k-points) on 16 vCPUs (AMD EPYC), summing to 28 min.", "BoltzTraP2, band interpolation and Boltzmann transport (28 atoms, 10 bands, 611 irreducible k-points): 10 s on 4 vCPUs (Intel Xeon).", "BoltzTraP2, band interpolation and Boltzmann transport (28 atoms, 10 bands, 1,734 irreducible k-points): 30 s on 32 vCPUs (AMD EPYC).", "Together these used 7.7 vCPU-hours."]}}